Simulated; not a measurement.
{"formula": "Pu2Pt", "space_group": "Pnma", "property": "plasma frequency and Fermi velocity", "method": {"name": "r²SCAN", "program": "The DFT code and BoltzTraP2 26.3.1", "known_error": "In our tests on 28 metals, its plasma frequencies missed the measured ones by 13% in the median and were mostly too high, most of all in the magnets Fe and FeSn, at 1.7 and 2.6 times the measured."}, "notes": ["BoltzTraP2 interpolated the bands from 2097 irreducible k-points. The sums over the Fermi surface are at 300 K, without spin–orbit coupling. The plasma frequency is Drude's, unscreened. All electrons are taken to have one mean free path λ, which isn't calculated. Correlations that make electrons heavier are left out.", "In reality an actinide's 5f bands are much changed by spin–orbit coupling and by correlation, which are left out, so these figures are only a rough guide wherever those bands reach the Fermi level.", "These are the figures of the magnetic order that is given, and can change much with that order.", "The remaining notes are on the crystal's structure and ground state.", "One compound that might be among its lowest competing phases, Pu₃₁Pt₂₀ (space group I4/mcm, with 102 atoms in its primitive cell), went uncalculated, so the energy above the hull may be too low.", "A partly filled 5f shell has several states in r²SCAN, and a calculation can end in one that is up to 0.1 eV per atom above the lowest, with another gap and another ranking of the magnetic orders. In our tests, r²SCAN's volumes for metals with moments on plutonium ran from 6% too small to 10% too large.", "The ground state's moments on plutonium are the spins alone, without the orbital moments that spin–orbit coupling brings. The real moments on plutonium, and their order, may be quite different, and in many such metals they vanish.", "DFT can miss strong correlation in the 5f bands of plutonium, so the real states at the Fermi level may be quite different.", "r²SCAN can give a metal moments that are too large, or that the real one lacks, and can choose the wrong order."], "caution": "The crystal's structure or ground state is in some doubt; see the notes after the results.", "values": {"plasma_frequency_eV": 1.72, "rms_fermi_velocity_1e5_m_per_s": 1.53, "resistivity_times_mean_free_path_1e-16_ohm_m2": 34.1, "lowest_plasma_frequency_eV": 1.69, "highest_plasma_frequency_eV": 1.75, "resistivity_times_mean_free_path_along_best_axis_1e-16_ohm_m2": 32.9, "resistivity_times_mean_free_path_along_worst_axis_1e-16_ohm_m2": 34.7, "spin_polarisation_of_current_percent": -47}, "structure": {"cell": {"a": 7.764, "b": 4.337, "c": 9.082}, "sites": [["Pu", "4c", 0.034, 0.25, 0.1715], ["Pu", "4c", 0.1417, 0.25, 0.5599], ["Pt", "4c", 0.2296, 0.25, 0.8753]], "relaxed_in": "r²SCAN", "starting_structure": "a calculated one from the Open Quantum Materials Database"}, "ground_state": {"method": "r²SCAN", "program": "dft", "energy_above_hull_meV_per_atom": 17, "magnetic_order": "ferromagnetic"}, "notes_on_the_results": {"notes": ["The plasma frequency is 1.75 eV along c, 1.71 along a and 1.69 along b, with a root mean square of 1.72.", "The resistivity times λ is 32.9 × 10⁻¹⁶ Ω m² along a, 34.6 along b and 34.7 along c, with a harmonic mean of 34.1.", "The mean plasma frequency is 0.89 eV for the majority spin and 1.47 eV for the minority spin, which add in squares. In these sums the two spins have 1.02 and 0.21 states per eV and atom, with root-mean-square velocities of 0.87 and 3.19 × 10⁵ m/s. With one relaxation time, the current's spin polarisation is 47%, in favour of the minority spin.", "The remaining notes are on the crystal's structure and ground state.", "Spin–orbit coupling takes the ground state's density of states at the Fermi level from 1.46 to 2.10 per eV per atom. So large a change may come from a sharp peak, and is then unreliable."]}, "run_times": {"this_property": ["r²SCAN single point with band energies, 25 runs (12 atoms, 320 k-points, spin-polarised): from 3.4 min to 5.7 min (both of those: bands at 160 k-points) on 16 vCPUs (AMD EPYC), summing to 1.7 h.", "BoltzTraP2, band interpolation and Boltzmann transport, 5 runs (12 atoms): from 6 s (36 bands, 60 irreducible k-points) to 40 s (37 bands, 2,097 irreducible k-points) on 4 vCPUs (AMD EPYC), summing to 71 s.", "Together these used 28 vCPU-hours."]}}